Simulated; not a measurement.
{"material": "amorphous Hf₀.₉Lu₀.₁O₁.₉₅ on Si", "family": "amorphous insulators on silicon, germanium and other cubic channels", "design": {"channel": "Si", "host": "Hf", "guest": "Lu", "share": 0.1, "nitrogen": 0}, "what": "one periodic stack of amorphous Hf₀.₉Lu₀.₁O₁.₉₅ and Si(001), with two interfaces", "formula": "Hf34Lu4O90Si88", "method": "A stack is periodic, with two abrupt interfaces on Si(001), and has no native oxide, interlayer, hydrogen or fixed charge. The insulator has just enough extra anions to take the electrons of the faces' cut bonds. The insulator was melted and quenched between the faces by the learned potential PET-MAD, with every mass set to 25 u, under restraints that keep the channel whole, its back bonds free of anions, the anions apart and the film unpolarised. Then r²SCAN relaxed it for up to about eight steps at one k-point, with the channel's inner planes held, and lined up the two sides by the potentials at their atoms. The insulator's edges are medians over 6 cells of the glass alone, which PET-MAD quenched and r²SCAN relaxed. They are from PBE0 with 1/ε∞ of exact exchange, in one snapshot of PET-MAD's zero-point and 300 K vibrations. The channel's edges are HSE06's at r²SCAN's lattice, with the valence edge raised as spin–orbit coupling raises r²SCAN's. The code is our DFT code, but for the channel's lattice and spin–orbit shift and the glass's ε∞, which are VASP's.", "check_against_measurements": {"summary": "This method failed its check, against internal photoemission from one group on 12 channels and photoemission from seven groups on silicon. Between channels, a change in the insulator's conduction edge over the channel's valence edge was 0.68 eV off (root mean square), where 0.5 was allowed and predicting no change gives 0.70. A change of insulator was 0.69 eV off for electrons, against 0.64, and 0.87 for holes, against 0.92. Without silica, both were about twice as far off as predicting no change. Against internal photoemission, the conduction edges of insulators other than silica lay 0.5 eV too low on silicon, on average, and 0.5 eV too high on germanium. Barriers for holes were 0.7 eV too high on average, and Al₂O₃'s and HfO₂'s on silicon 0.9 to 2.3 eV too high. Nine of the alloy channels weren't compared, SiGe among them. The channel's gap, which the barrier for electrons subtracts, is unchecked, as are the density, the permittivity and the bonds.", "properties": {}}, "caveats": ["The potential feels no long-range field, and it sets where the ions near the interface end up, and so the interface's dipole. Melting eight pairs again in r²SCAN moved their mean barriers by up to 0.7 eV, and the standard errors leave that out.", "A stack has a gap if r²SCAN gives it over 0.3 eV at its one k-point. The others are averaged in, and the mean is unsound if they are the majority.", "By our own rule, a cell is partly crystallised if its cations' strongest Bragg peak is over half a perfect crystal's. Glassy ones have 0.15 to 0.4 of it, and some lie between.", "The hybrid's gaps of these glasses can miss those of real films by about 2 eV either way. Silica's is 9.9 eV against a measured 8.9 (Afanas'ev and Stesmans, 2000)."], "against_photoemission": "This very pair wasn't compared. In the check's HfO₂ on Si, the insulator's conduction edge over the channel's valence edge is 0.65 eV below the median of 3 series of measurements (whose values span 0.1 eV), and the barrier for holes is 1.12 eV above the median of 6 series of measurements (whose values span 0.6 eV). In the check's Hf₀.₉Si₀.₁O₂ on Si, the insulator's conduction edge over the channel's valence edge is 0.25 eV below one group's measured value, and the barrier for holes is 0.63 eV above one group's measured value. This design may miss by another amount.", "this_stack": {"electron_barrier_ev": 1.567, "hole_barrier_ev": 3.506, "r2scan_gap_at_one_k_point_ev": 0.471}, "mean_of_all_stacks": {"electron_barrier_ev": 1.432, "hole_barrier_ev": 3.639, "percent_with_a_gap": 100.0}, "partly_crystallised": false, "strongest_bragg_peak_of_the_cations": 0.329, "mean_atom_of_the_channel_faces": {"bonds_to_insulator_anions": 2.062, "bonds_to_insulator_cations": 0.0, "bonds_along_the_face": 0.0, "share_with_under_four_bonds": 0.0}, "largest_force_left_ev_angstrom": 0.203, "quench_ps": 13.8, "structure_from_learned_potential": {"lattice_angstrom": [[10.88, 0.0, 0.0], [0.0, 10.88, 0.0], [0.0, 0.0, 29.072]], "sites_fractional": [["Si", 0.0297, 0.0095, 0.4624], ["Si", 0.2233, 0.2286, 0.4688], ["Si", 0.9705, 0.4679, 0.4771], ["Si", 0.2687, 0.7897, 0.4708], ["Si", 0.4869, 0.998, 0.4673], ["Si", 0.8314, 0.2343, 0.4971], ["Si", 0.5183, 0.5138, 0.4691], ["Si", 0.7283, 0.7179, 0.4762], ["Si", 0.1148, 0.3737, 0.4247], ["Si", 0.3762, 0.1352, 0.4214], ["Si", 0.135, 0.8755, 0.4161], ["Si", 0.3723, 0.6283, 0.4268], ["Si", 0.6247, 0.3775, 0.421], ["Si", 0.8764, 0.1285, 0.4264], ["Si", 0.6322, 0.8745, 0.4277], ["Si", 0.8763, 0.6211, 0.4276], ["Si", 0.9972, 0.249, 0.3754], ["Si", 0.257, 0.0059, 0.3725], ["Si", 0.9982, 0.7457, 0.3764], ["Si", 0.247, 0.5011, 0.3782], ["Si", 0.503, 0.2553, 0.3744], ["Si", 0.7512, 0.0015, 0.3783], ["Si", 0.5, 0.7525, 0.3776], ["Si", 0.7524, 0.5008, 0.3761], ["Si", 0.125, 0.125, 0.3274], ["Si", 0.375, 0.375, 0.3274], ["Si", 0.125, 0.625, 0.3274], ["Si", 0.375, 0.875, 0.3274], ["Si", 0.625, 0.125, 0.3274], ["Si", 0.875, 0.375, 0.3274], ["Si", 0.625, 0.625, 0.3274], ["Si", 0.875, 0.875, 0.3274], ["Si", 0.0, 0.0, 0.2807], ["Si", 0.25, 0.25, 0.2807], ["Si", 0.0, 0.5, 0.2807], ["Si", 0.25, 0.75, 0.2807], ["Si", 0.5, 0.0, 0.2807], ["Si", 0.75, 0.25, 0.2807], ["Si", 0.5, 0.5, 0.2807], ["Si", 0.75, 0.75, 0.2807], ["Si", 0.125, 0.375, 0.2339], ["Si", 0.375, 0.125, 0.2339], ["Si", 0.125, 0.875, 0.2339], ["Si", 0.375, 0.625, 0.2339], ["Si", 0.625, 0.375, 0.2339], ["Si", 0.875, 0.125, 0.2339], ["Si", 0.625, 0.875, 0.2339], ["Si", 0.875, 0.625, 0.2339], ["Si", 0.0, 0.25, 0.1871], ["Si", 0.25, 0.0, 0.1871], ["Si", 0.0, 0.75, 0.1871], ["Si", 0.25, 0.5, 0.1871], ["Si", 0.5, 0.25, 0.1871], ["Si", 0.75, 0.0, 0.1871], ["Si", 0.5, 0.75, 0.1871], ["Si", 0.75, 0.5, 0.1871], ["Si", 0.125, 0.125, 0.1403], ["Si", 0.375, 0.375, 0.1403], ["Si", 0.125, 0.625, 0.1403], ["Si", 0.375, 0.875, 0.1403], ["Si", 0.625, 0.125, 0.1403], ["Si", 0.875, 0.375, 0.1403], ["Si", 0.625, 0.625, 0.1403], ["Si", 0.875, 0.875, 0.1403], ["Si", 0.0013, 0.9999, 0.093], ["Si", 0.2448, 0.2523, 0.0948], ["Si", 0.9964, 0.5005, 0.0913], ["Si", 0.2498, 0.749, 0.0933], ["Si", 0.5009, 0.9981, 0.0927], ["Si", 0.7502, 0.2505, 0.092], ["Si", 0.5017, 0.499, 0.093], ["Si", 0.7473, 0.7505, 0.0958], ["Si", 0.1242, 0.3748, 0.0447], ["Si", 0.3659, 0.1221, 0.05], ["Si", 0.1255, 0.8711, 0.0462], ["Si", 0.372, 0.6226, 0.047], ["Si", 0.6251, 0.3733, 0.0442], ["Si", 0.8736, 0.1228, 0.0454], ["Si", 0.6275, 0.869, 0.0468], ["Si", 0.8608, 0.6262, 0.0471], ["Si", 0.0151, 0.2314, 0.9996], ["Si", 0.2296, 0.0171, 0.0002], ["Si", 0.9827, 0.7567, 0.0035], ["Si", 0.2772, 0.4725, 0.9996], ["Si", 0.4758, 0.2578, 0.0051], ["Si", 0.7786, 0.9664, 0.0018], ["Si", 0.5036, 0.7402, 0.001], ["Si", 0.7127, 0.5304, 0.9975], ["O", 0.501, 0.5081, 0.7797], ["O", 0.4793, 0.3555, 0.6817], ["O", 0.8835, 0.4845, 0.6068], ["O", 0.9989, 0.6996, 0.5856], ["Hf", 0.3531, 0.6846, 0.6189], ["O", 0.2118, 0.78, 0.9028], ["O", 0.4183, 0.5074, 0.6197], ["O", 0.2199, 0.8076, 0.5254], ["Hf", 0.9118, 0.6392, 0.8237], ["O", 0.4888, 0.0487, 0.5228], ["O", 0.3098, 0.8233, 0.8272], ["O", 0.7198, 0.768, 0.9231], ["O", 0.0582, 0.9847, 0.795], ["O", 0.997, 0.6999, 0.7052], ["Hf", 0.3548, 0.8532, 0.7574], ["Lu", 0.8556, 0.5512, 0.7117], ["Lu", 0.1207, 0.3161, 0.687], ["Hf", 0.8433, 0.3053, 0.6475], ["Hf", 0.1859, 0.1397, 0.8003], ["Hf", 0.1273, 0.6131, 0.9076], ["Hf", 0.833, 0.9585, 0.6447], ["O", 0.1804, 0.8693, 0.7285], ["Hf", 0.8912, 0.0561, 0.8189], ["O", 0.1829, 0.0396, 0.5751], ["Hf", 0.831, 0.8925, 0.901], ["O", 0.7862, 0.7778, 0.6372], ["O", 0.2658, 0.9972, 0.9464], ["O", 0.7709, 0.0611, 0.8708], ["O", 0.3762, 0.9226, 0.6899], ["O", 0.7995, 0.1338, 0.6766], ["O", 0.8396, 0.9651, 0.7559], ["O", 0.4538, 0.8232, 0.5877], ["O", 0.5196, 0.4952, 0.8666], ["Hf", 0.9292, 0.3389, 0.7822], ["O", 0.809, 0.8558, 0.8323], ["Hf", 0.0961, 0.2024, 0.5676], ["O", 0.2659, 0.6521, 0.676], ["O", 0.5191, 0.7725, 0.778], ["O", 0.9824, 0.7423, 0.8785], ["Hf", 0.6336, 0.1437, 0.9109], ["O", 0.3853, 0.3707, 0.9887], ["O", 0.2459, 0.2763, 0.523], ["Hf", 0.0609, 0.8628, 0.5634], ["O", 0.7644, 0.5096, 0.9443], ["O", 0.9438, 0.9732, 0.5942], ["Hf", 0.3341, 0.4172, 0.564], ["O", 0.6443, 0.5678, 0.5887], ["O", 0.8125, 0.3445, 0.8444], ["O", 0.004, 0.2309, 0.6283], ["O", 0.5504, 0.2575, 0.8617], ["O", 0.059, 0.7461, 0.796], ["O", 0.5863, 0.2434, 0.7734], ["O", 0.4307, 0.0484, 0.6105], ["Lu", 0.4173, 0.5299, 0.7112], ["Hf", 0.1473, 0.5985, 0.7246], ["O", 0.7405, 0.2711, 0.934], ["Hf", 0.5982, 0.1389, 0.5719], ["O", 0.6685, 0.0007, 0.6097], ["O", 0.4974, 0.7183, 0.6662], ["O", 0.9909, 0.922, 0.5052], ["Hf", 0.408, 0.6325, 0.8234], ["Hf", 0.4154, 0.1966, 0.6581], ["O", 0.2369, 0.261, 0.9137], ["O", 0.0356, 0.4891, 0.5267], ["O", 0.8172, 0.7042, 0.7625], ["O", 0.2213, 0.0271, 0.8617], ["Hf", 0.1285, 0.1272, 0.9094], ["O", 0.4484, 0.4572, 0.5139], ["O", 0.1809, 0.354, 0.6012], ["O", 0.1126, 0.1161, 0.9865], ["Hf", 0.5898, 0.4271, 0.6245], ["O", 0.3812, 0.893, 0.4844], ["Hf", 0.6323, 0.6257, 0.9008], ["O", 0.4886, 0.7324, 0.8771], ["Hf", 0.8662, 0.378, 0.907], ["Hf", 0.6909, 0.8394, 0.7721], ["O", 0.2417, 0.1462, 0.6752], ["Hf", 0.3466, 0.9447, 0.5571], ["Hf", 0.4801, 0.1275, 0.8149], ["O", 0.7832, 0.744, 0.5272], ["O", 0.2197, 0.8435, 0.6145], ["O", 0.7705, 0.4467, 0.7688], ["O", 0.0, 0.5183, 0.7748], ["O", 0.592, 0.6212, 0.9802], ["O", 0.5405, 0.1046, 0.6899], ["O", 0.9224, 0.3499, 0.7094], ["O", 0.9912, 0.5081, 0.8774], ["O", 0.238, 0.5149, 0.9486], ["O", 0.6912, 0.2729, 0.6082], ["Hf", 0.5336, 0.8989, 0.6525], ["O", 0.7197, 0.4469, 0.6724], ["O", 0.0911, 0.2473, 0.7583], ["Hf", 0.1176, 0.8607, 0.8487], ["O", 0.7036, 0.1877, 0.5197], ["O", 0.4426, 0.82, 0.9605], ["O", 0.8461, 0.3822, 0.4871], ["O", 0.3398, 0.0371, 0.7778], ["O", 0.03, 0.1912, 0.8439], ["O", 0.9888, 0.2699, 0.9453], ["Lu", 0.3567, 0.3718, 0.8781], ["Hf", 0.377, 0.8828, 0.8983], ["O", 0.8917, 0.87, 0.982], ["O", 0.6165, 0.6191, 0.4854], ["O", 0.0426, 0.6657, 0.9666], ["O", 0.0668, 0.5033, 0.6672], ["O", 0.307, 0.6616, 0.762], ["O", 0.2453, 0.4389, 0.7235], ["O", 0.7287, 0.0067, 0.9514], ["O", 0.9415, 0.2083, 0.5342], ["O", 0.1321, 0.1111, 0.4843], ["O", 0.3262, 0.2471, 0.8212], ["Hf", 0.6887, 0.1077, 0.7329], ["O", 0.4895, 0.022, 0.8759], ["Hf", 0.6323, 0.3998, 0.8107], ["Hf", 0.1957, 0.9616, 0.6679], ["Hf", 0.9915, 0.8537, 0.7412], ["O", 0.2423, 0.5805, 0.5743], ["O", 0.9993, 0.9777, 0.8888], ["O", 0.6689, 0.9109, 0.704], ["O", 0.4612, 0.2805, 0.593], ["Hf", 0.0651, 0.5242, 0.5958], ["O", 0.7429, 0.5911, 0.8491], ["Hf", 0.7995, 0.6558, 0.5871], ["O", 0.6108, 0.0093, 0.7871], ["O", 0.8256, 0.1847, 0.7768], ["O", 0.5159, 0.1757, 0.9621], ["O", 0.2697, 0.5477, 0.8572], ["O", 0.0076, 0.957, 0.6815]]}, "structure_after_r2scan": {"lattice_angstrom": [[10.88, 0.0, 0.0], [0.0, 10.88, 0.0], [0.0, 0.0, 29.072]], "sites_fractional": [["Si", 0.0357, 0.0067, 0.4596], ["Si", 0.2288, 0.2284, 0.4655], ["Si", 0.9766, 0.4668, 0.4742], ["Si", 0.2753, 0.7891, 0.4686], ["Si", 0.4919, 0.9989, 0.4642], ["Si", 0.8394, 0.232, 0.4932], ["Si", 0.5216, 0.5081, 0.4644], ["Si", 0.7311, 0.7133, 0.4721], ["Si", 0.1193, 0.3733, 0.4225], ["Si", 0.3827, 0.1372, 0.4191], ["Si", 0.139, 0.8709, 0.4142], ["Si", 0.3749, 0.6268, 0.4256], ["Si", 0.636, 0.3616, 0.423], ["Si", 0.8824, 0.1241, 0.4248], ["Si", 0.6359, 0.8734, 0.4262], ["Si", 0.8786, 0.6176, 0.4251], ["Si", 0.9988, 0.2487, 0.3744], ["Si", 0.2588, 0.0068, 0.372], ["Si", 0.9984, 0.7447, 0.3751], ["Si", 0.2488, 0.5024, 0.3767], ["Si", 0.5067, 0.2603, 0.373], ["Si", 0.7529, 0.0021, 0.377], ["Si", 0.5006, 0.7533, 0.3767], ["Si", 0.7487, 0.4965, 0.3756], ["Si", 0.125, 0.125, 0.3274], ["Si", 0.375, 0.375, 0.3274], ["Si", 0.125, 0.625, 0.3274], ["Si", 0.375, 0.875, 0.3274], ["Si", 0.625, 0.125, 0.3274], ["Si", 0.875, 0.375, 0.3274], ["Si", 0.625, 0.625, 0.3274], ["Si", 0.875, 0.875, 0.3274], ["Si", 0.0, 0.0, 0.2807], ["Si", 0.25, 0.25, 0.2807], ["Si", 0.0, 0.5, 0.2807], ["Si", 0.25, 0.75, 0.2807], ["Si", 0.5, 0.0, 0.2807], ["Si", 0.75, 0.25, 0.2807], ["Si", 0.5, 0.5, 0.2807], ["Si", 0.75, 0.75, 0.2807], ["Si", 0.125, 0.375, 0.2339], ["Si", 0.375, 0.125, 0.2339], ["Si", 0.125, 0.875, 0.2339], ["Si", 0.375, 0.625, 0.2339], ["Si", 0.625, 0.375, 0.2339], ["Si", 0.875, 0.125, 0.2339], ["Si", 0.625, 0.875, 0.2339], ["Si", 0.875, 0.625, 0.2339], ["Si", 0.0, 0.25, 0.1871], ["Si", 0.25, 0.0, 0.1871], ["Si", 0.0, 0.75, 0.1871], ["Si", 0.25, 0.5, 0.1871], ["Si", 0.5, 0.25, 0.1871], ["Si", 0.75, 0.0, 0.1871], ["Si", 0.5, 0.75, 0.1871], ["Si", 0.75, 0.5, 0.1871], ["Si", 0.125, 0.125, 0.1403], ["Si", 0.375, 0.375, 0.1403], ["Si", 0.125, 0.625, 0.1403], ["Si", 0.375, 0.875, 0.1403], ["Si", 0.625, 0.125, 0.1403], ["Si", 0.875, 0.375, 0.1403], ["Si", 0.625, 0.625, 0.1403], ["Si", 0.875, 0.875, 0.1403], ["Si", 0.0012, 0.0004, 0.0926], ["Si", 0.2479, 0.2505, 0.0943], ["Si", 0.9976, 0.5, 0.0906], ["Si", 0.2518, 0.747, 0.0931], ["Si", 0.503, 0.9972, 0.0916], ["Si", 0.7509, 0.2497, 0.0916], ["Si", 0.5016, 0.499, 0.0925], ["Si", 0.7487, 0.7492, 0.095], ["Si", 0.1293, 0.3747, 0.0437], ["Si", 0.3698, 0.1233, 0.0478], ["Si", 0.1261, 0.8693, 0.0467], ["Si", 0.3739, 0.6225, 0.0447], ["Si", 0.626, 0.3731, 0.0439], ["Si", 0.8752, 0.1245, 0.0433], ["Si", 0.631, 0.8675, 0.0442], ["Si", 0.8613, 0.6246, 0.0452], ["Si", 0.0198, 0.234, 0.9979], ["Si", 0.2296, 0.0149, 0.0011], ["Si", 0.9863, 0.7552, 0.0024], ["Si", 0.2828, 0.4696, 0.9972], ["Si", 0.4806, 0.2594, 0.0021], ["Si", 0.786, 0.9636, 0.9993], ["Si", 0.5087, 0.7357, 0.9981], ["Si", 0.7125, 0.5271, 0.9957], ["O", 0.5068, 0.5034, 0.7778], ["O", 0.4824, 0.3537, 0.6791], ["O", 0.8919, 0.4815, 0.6033], ["O", 0.0045, 0.6986, 0.5812], ["Hf", 0.361, 0.6869, 0.6177], ["O", 0.2137, 0.7766, 0.8994], ["O", 0.4281, 0.5116, 0.6176], ["O", 0.2285, 0.8056, 0.5234], ["Hf", 0.9074, 0.632, 0.8237], ["O", 0.4979, 0.0486, 0.5195], ["O", 0.3164, 0.8191, 0.8251], ["O", 0.7361, 0.752, 0.9305], ["O", 0.0707, 0.9955, 0.7945], ["O", 0.9981, 0.7084, 0.7057], ["Hf", 0.3616, 0.8544, 0.7568], ["Lu", 0.8616, 0.5544, 0.7097], ["Lu", 0.1284, 0.3181, 0.6841], ["Hf", 0.8499, 0.3043, 0.6441], ["Hf", 0.2006, 0.1455, 0.801], ["Hf", 0.1312, 0.6119, 0.9062], ["Hf", 0.8392, 0.9571, 0.6435], ["O", 0.1859, 0.8651, 0.7292], ["Hf", 0.9091, 0.0891, 0.8258], ["O", 0.1952, 0.0426, 0.5678], ["Hf", 0.8333, 0.8747, 0.8987], ["O", 0.79, 0.7782, 0.632], ["O", 0.2696, 0.9883, 0.9477], ["O", 0.766, 0.029, 0.8627], ["O", 0.3815, 0.9219, 0.6879], ["O", 0.803, 0.135, 0.673], ["O", 0.8483, 0.9414, 0.7786], ["O", 0.4611, 0.8257, 0.5874], ["O", 0.5214, 0.4964, 0.8648], ["Hf", 0.9375, 0.338, 0.7753], ["O", 0.7544, 0.7672, 0.843], ["Hf", 0.1042, 0.2027, 0.5646], ["O", 0.2712, 0.6577, 0.6741], ["O", 0.52, 0.7628, 0.7744], ["O", 0.977, 0.7464, 0.8768], ["Hf", 0.6403, 0.1317, 0.9088], ["O", 0.3956, 0.3746, 0.9823], ["O", 0.2491, 0.2792, 0.5194], ["Hf", 0.0702, 0.8627, 0.5613], ["O", 0.7667, 0.4989, 0.9438], ["O", 0.9615, 0.974, 0.5958], ["Hf", 0.3421, 0.4181, 0.5622], ["O", 0.6531, 0.5611, 0.5842], ["O", 0.8632, 0.2871, 0.8402], ["O", 0.0099, 0.233, 0.6247], ["O", 0.5754, 0.2529, 0.8578], ["O", 0.0547, 0.7458, 0.797], ["O", 0.5965, 0.2378, 0.7702], ["O", 0.4425, 0.051, 0.6074], ["Lu", 0.4214, 0.5298, 0.7096], ["Hf", 0.1506, 0.6044, 0.7223], ["O", 0.7575, 0.2569, 0.9245], ["Hf", 0.6066, 0.1385, 0.5696], ["O", 0.6778, 0.9993, 0.607], ["O", 0.5078, 0.7197, 0.6653], ["O", 0.9979, 0.9239, 0.504], ["Hf", 0.4108, 0.6302, 0.8223], ["Hf", 0.4221, 0.193, 0.6561], ["O", 0.2582, 0.2481, 0.917], ["O", 0.0435, 0.4897, 0.5235], ["O", 0.8109, 0.6915, 0.7621], ["O", 0.2371, 0.0145, 0.8631], ["Hf", 0.1462, 0.1208, 0.9107], ["O", 0.4504, 0.4561, 0.5103], ["O", 0.1878, 0.3555, 0.5986], ["O", 0.1125, 0.113, 0.985], ["Hf", 0.597, 0.4262, 0.6225], ["O", 0.3852, 0.8953, 0.4811], ["Hf", 0.6479, 0.6266, 0.8973], ["O", 0.4991, 0.7317, 0.8737], ["Hf", 0.8721, 0.3778, 0.9018], ["Hf", 0.6926, 0.8286, 0.7794], ["O", 0.2459, 0.1443, 0.6715], ["Hf", 0.3561, 0.9472, 0.555], ["Hf", 0.4903, 0.1263, 0.8136], ["O", 0.7869, 0.7386, 0.5233], ["O", 0.2237, 0.85, 0.6134], ["O", 0.7758, 0.4359, 0.7689], ["O", 0.0021, 0.5195, 0.7703], ["O", 0.591, 0.6139, 0.9758], ["O", 0.5491, 0.0985, 0.6866], ["O", 0.9317, 0.3514, 0.7046], ["O", 0.0005, 0.51, 0.8722], ["O", 0.2421, 0.5077, 0.945], ["O", 0.6984, 0.2746, 0.6043], ["Hf", 0.5456, 0.9006, 0.6521], ["O", 0.7267, 0.4482, 0.6699], ["O", 0.105, 0.2495, 0.7572], ["Hf", 0.1197, 0.8633, 0.8476], ["O", 0.7155, 0.1815, 0.5181], ["O", 0.4494, 0.814, 0.9567], ["O", 0.8532, 0.3811, 0.4846], ["O", 0.3472, 0.0393, 0.7764], ["O", 0.0716, 0.1894, 0.8491], ["O", 0.9971, 0.2829, 0.9445], ["Lu", 0.3602, 0.3794, 0.8839], ["Hf", 0.3806, 0.8809, 0.8962], ["O", 0.9022, 0.8718, 0.9791], ["O", 0.6191, 0.6155, 0.4806], ["O", 0.0474, 0.6674, 0.9641], ["O", 0.0713, 0.5103, 0.665], ["O", 0.3102, 0.658, 0.7604], ["O", 0.2493, 0.4424, 0.7197], ["O", 0.7357, 0.9987, 0.9479], ["O", 0.9538, 0.2079, 0.5293], ["O", 0.1398, 0.1091, 0.4784], ["O", 0.3418, 0.2498, 0.8239], ["Hf", 0.696, 0.1026, 0.7316], ["O", 0.4967, 0.0195, 0.8737], ["Hf", 0.6316, 0.3977, 0.8099], ["Hf", 0.1985, 0.9587, 0.669], ["Hf", 0.9952, 0.8615, 0.7443], ["O", 0.2508, 0.5827, 0.5727], ["O", 0.9958, 0.9798, 0.884], ["O", 0.6981, 0.915, 0.7026], ["O", 0.4677, 0.2813, 0.5907], ["Hf", 0.0723, 0.5257, 0.5927], ["O", 0.7602, 0.5195, 0.8549], ["Hf", 0.8057, 0.6533, 0.5833], ["O", 0.6032, 0.0001, 0.7815], ["O", 0.8489, 0.1713, 0.7664], ["O", 0.5268, 0.1817, 0.9583], ["O", 0.2725, 0.546, 0.8561], ["O", 0.008, 0.9625, 0.6852]]}, "definitions": "The barrier for holes is the channel's valence edge less the insulator's, and that for electrons is the insulator's conduction edge less the channel's. By our own rule, the glass's valence edge passes over one filled level for every 20 anions, which in oxides usually puts it 0.2 to 0.7 eV under the highest, and with nitrogen can put it further. Its conduction edge passes over up to as many empty levels that are spread over fewer than ten atoms.", "run_times": ["r²SCAN and HSE06 on the channel's crystal in our DFT code (8 atoms): 26 s on 16 vCPUs (Intel Xeon).", "melt, quench and vibrations of the glass with PET-MAD, 6 runs (106 atoms): 2,102 to 2,278 s each on 4 vCPUs (AMD EPYC).", "r²SCAN relaxation of the glass in our DFT code, 6 runs (106 atoms): 373 to 878 s each on 16 vCPUs (AMD EPYC, Intel Xeon).", "levels of the glass in our DFT code, once with HSE06 and twice with dielectric-dependent PBE0, 6 runs (106 atoms): 499 to 894 s each on 16 vCPUs (AMD EPYC, Intel Xeon).", "melt and quench of the insulator on the channel with PET-MAD, 10 runs (216 atoms): 891 to 3,690 s each on 16 vCPUs (AMD EPYC).", "r²SCAN relaxation of the stack in our DFT code, 10 runs (216 atoms): 220 to 406 s each on 16 vCPUs (Intel Xeon)."]}